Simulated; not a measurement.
{"formula": "La4PtGa", "space_group": "P2_1/m", "property": "Bader charges", "method": {"name": "r²SCAN, with Bader's analysis of the density", "program": "our DFT code", "known_error": "In our tests on over 100 crystals, our DFT code's and VASP's mean charges of an element differed by 0.01 e in the median, and by about 0.3 e at most, in perchlorates, where our DFT code's match a calculation with all the electrons."}, "notes": ["Sites are numbered by element in the order of the structure's list, and are given only where an element's atoms differ by 0.05 e or more.", "A Bader charge is not an oxidation state: in a salt it's usually smaller, and in an alloy it also counts how the atoms share the space.", "Our own script averages the atoms' charges, and gives any maximum of the density on a bond between two like atoms of a non-metal or metalloid to those atoms.", "Electrons between the atoms, as in an electride, count as an atom's unless the density has a maximum there.", "The values leave out spin–orbit coupling."], "caution": "The crystal's structure or ground state is in some doubt; see the notes after the results.", "values": {"mean_charges_e": {"La": 0.97, "Pt": -2.12, "Ga": -1.76}, "charges_of_unlike_sites_e": {"La1": 1.03, "La2": 1.1, "La3": 0.87}, "mean_basin_volumes_Å3": {"La": 29.3, "Pt": 35.0, "Ga": 37.0}}, "structure": {"cell": {"a": 6.615, "b": 7.15, "c": 8.47, "beta": 109.15}, "sites": [["La", "2e", 0.0646, 0.25, 0.4078], ["La", "2e", 0.0833, 0.25, 0.8782], ["La", "4f", 0.4896, 0.0028, 0.2639], ["Pt", "2e", 0.7298, 0.25, 0.5584], ["Ga", "2e", 0.7167, 0.25, 0.0548]], "relaxed_in": "r²SCAN", "starting_structure": "a calculated one from the Alexandria database"}, "ground_state": {"method": "r²SCAN", "program": "our DFT code", "energy_above_hull_meV_per_atom": 77, "magnetic_order": "ferromagnetic", "kind_of_order_is_decided_in_this_method": false}, "notes_on_the_results": {"notes": ["The remaining notes are on the crystal's structure and ground state.", "The magnetic order is undecided, since a rougher run with opposed spins, which are slight within the atomic spheres, ended near or below parallel spins and wasn't followed up. DFT often gives a metal weak moments that the real one lacks, so this one's may not be real."]}, "run_times": {"this_property": ["Our DFT code, r²SCAN single point with Bader charges, 2 runs (12 atoms, 240 k-points, spin-polarised): 1.8 to 3.8 min each on 16 vCPUs (AMD EPYC)."]}}